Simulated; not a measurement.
{"formula": "CuC2N3", "space_group": "Cmcm", "property": "Seebeck coefficient against doping and temperature", "of": {"carriers": "holes"}, "method": {"name": "Boltzmann equation at a constant relaxation time, on HSE06's bands with spin–orbit coupling, as our own script fitted them to its levels and r²SCAN's", "program": "The DFT code and BoltzTraP2 26.3.1", "known_error": "In our only tests with gaps over 1 eV in r²SCAN, on three oxides and TiCoSb, whose gaps reach 2.2 eV, it fell short of all 14 measured coefficients, typically by a third. Our checks add no k-points between the lines that a note describes, so a value can occasionally be off by several times what they show, above all where many bands cross near an edge, as in a supercell."}, "notes": ["Each mass is that of one parabolic band with as many holes and the same conductivity or Seebeck coefficient.", "While one sign of carrier conducts, the coefficient depends on how the relaxation time changes with energy, and not on its length. The second set of values has scattering in proportion to the density of states, which in doped crystals missed measurements by more, nearly always falling short, and sometimes had the wrong sign.", "Doping only moves the Fermi level in the static crystal's bands, which is crude at 10²¹ per cm³. Phonon drag and polarons are left out, and whether the crystal can be so doped or so heated isn't calculated.", "The remaining notes are on the crystal's structure and ground state.", "The gap in r²SCAN+rVV10 is typically 20 to 30% too narrow, by our tests."], "caution": "Some of these results are doubtful; see the notes after them.", "values": {"net_doping_per_cm3": [1e+18, 1e+19, 1e+20, 1e+21], "seebeck_coefficient_microvolt_per_K": {"300 K": [676, 478, 280, 96], "600 K": [759, 561, 363, 178], "900 K": [817, 618, 421, 230]}, "seebeck_coefficient_with_scattering_by_density_of_states_microvolt_per_K": {"300 K": [660, 461, 263, 57], "600 K": [711, 512, 314, 115], "900 K": [759, 561, 363, 170]}, "seebeck_coefficient_by_axis_microvolt_per_K": {"a": {"300 K": [675, 477, 279, 95], "600 K": [767, 569, 372, 190], "900 K": [829, 630, 433, 243]}, "b": {"300 K": [null, null, null, null], "600 K": [971, 772, 571, 346], "900 K": [943, 745, 545, 336]}, "c": {"300 K": [675, 477, 279, 93], "600 K": [751, 552, 355, 166], "900 K": [805, 607, 409, 218]}}, "conductivity_over_relaxation_time_1e18_per_ohm_m_s": {"300 K": [0.028, 0.28, 2.8, 26], "600 K": [0.023, 0.23, 2.3, 20], "900 K": [0.018, 0.18, 1.8, 17]}, "conductivity_over_relaxation_time_by_axis_1e18_per_ohm_m_s": {"a": {"300 K": [0.013, 0.13, 1.3, 12], "600 K": [0.011, 0.11, 1.1, 9.9], "900 K": [0.0092, 0.092, 0.91, 8.7]}, "b": {"300 K": [null, null, null, null], "600 K": [0.0017, 0.017, 0.18, 2.5], "900 K": [0.003, 0.03, 0.31, 3.5]}, "c": {"300 K": [0.071, 0.71, 7.0, 66], "600 K": [0.056, 0.56, 5.5, 49], "900 K": [0.043, 0.43, 4.2, 39]}}, "fermi_level_below_the_valence_band_top_eV": {"300 K": [-0.15, -0.09, -0.02, 0.07], "600 K": [-0.34, -0.22, -0.1, 0.04], "900 K": [-0.57, -0.39, -0.21, -0.02]}, "conductivity_mass_in_electron_masses": {"300 K": [1.0, 1.0, 1.0, 1.1], "600 K": [1.2, 1.2, 1.2, 1.4], "900 K": [1.5, 1.5, 1.6, 1.7]}, "seebeck_mass_in_electron_masses": {"300 K": [4.1, 4.1, 4.0, 3.4], "600 K": [3.9, 3.9, 3.9, 3.9], "900 K": [4.1, 4.1, 4.1, 4.1]}, "highest_power_factor_over_relaxation_time_1e10_W_per_m_K2_s": {"300 K": 29, "600 K": 65, "900 K": 89}, "doping_at_that_power_factor_per_cm3": {"300 K": 4e+20, "600 K": 1e+21, "900 K": 1e+21}, "seebeck_coefficient_at_that_power_factor_microvolt_per_K": {"300 K": 164, "600 K": 178, "900 K": 230}, "gap_of_these_bands_eV": 3.39}, "structure": {"cell": {"a": 3.37, "b": 5.791, "c": 15.611}, "sites": [["Cu", "4a", 0, 0, 0], ["C", "8f", 0, 0.1842, 0.1767], ["N", "4c", 0, 0.2846, 0.25], ["N", "8f", 0, 0.1197, 0.1059]], "relaxed_in": "r²SCAN+rVV10", "starting_structure": "a calculated one from the Materials Cloud three-dimensional crystals database, as copied in the data set Massive Atomic Diversity"}, "ground_state": {"method": "r²SCAN+rVV10", "program": "dft", "energy_above_hull_meV_per_atom": 346, "magnetic_order": "none"}, "notes_on_the_results": {"notes": ["The bands are r²SCAN's, corrected by a fit to HSE06's own levels at 53 k-points. Near the edges the fit misses a point that is left out of it by about 8 meV, on average.", "The bands have a gap of 3.39 eV, against a gap of 2.30 eV in r²SCAN with spin–orbit coupling.", "The sums count the calculated bands' states within 1.2 eV of the band edges, with BoltzTraP2's limit on the Fermi function's argument (fd._FD_XMAX) set to 60. For the second set, our script finds the mean squared velocity at each energy in bins of 0.005 meV, on up to eight randomly shifted k-meshes.", "BoltzTraP2 interpolated the bands from 2,061 k-points that symmetry leaves distinct, and misses further points near the edges by about 1 meV. The crystal's lattice planes lie up to 15.6 Å apart, so each k-point near a band edge was put on a line of 16 across the zone, at right angles to those planes. As a check, the sums were repeated with lines of half as many, and with a Fourier series that is smoother from one line to the next, each time with other random shifts. That changes the given tables of Seebeck coefficients and conductivities by 5% or less, with a coefficient's size taken as at least 86 μV/K and at most 500. The values along an axis are null wherever it conducts under 2% as well as the best, since the fit's errors of a few meV can exceed the bands' own dispersion along it.", "The values without an axis are for grains of all orientations side by side. It can conduct under 5% as well along b as it does at best, so the coefficient there is of little use.", "The highest power factor is sought among the dopings of 10¹⁷ to 10²¹ per cm³ that give the coefficient the carriers' own sign, and leave the Fermi level within 0.5 eV of the gap. At 600 and 900 K it is still rising at one of those limits."]}, "run_times": {"this_property": ["r²SCAN single point, 2 runs (12 atoms): 7 s (288 k-points) and 9 s (60 k-points) on 4 vCPUs.", "r²SCAN single point with band energies, 2 runs (12 atoms, 60 k-points): 5 s (bands at 12 k-points) and 13 s (bands at 106 k-points) on 4 vCPUs (Intel Xeon 6975P-C).", "r²SCAN+SOC single point with band energies, 18 runs (12 atoms, 60 k-points): from 7 s (bands at 9 k-points) to 68 s (bands at 157 k-points) on 16 vCPUs, summing to 8.0 min.", "Gaussian-process model of a hybrid's correction to the bands, 3 runs: 2 s each on 4 vCPUs (AMD EPYC), summing to 6 s.", "HSE06+SOC single point with band energies, 2 runs (12 atoms, 30 k-points, light settings): 61 s (bands at 23 k-points) and 67 s (bands at 18 k-points) on 16 vCPUs (AMD EPYC).", "BoltzTraP2, band interpolation and Boltzmann transport, 3 runs (12 atoms, 8 bands): from 24 s (1,078 irreducible k-points) to 2.2 min (2,061 irreducible k-points) on 4 vCPUs (AMD EPYC), summing to 4.3 min.", "Together these used 3.0 vCPU-hours."]}}